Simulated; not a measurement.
{"formula": "TaCo2Pd", "space_group": "P4/mmm", "property": "Bader charges", "method": {"name": "r²SCAN, with Bader's analysis of the density", "program": "our DFT code", "known_error": "In our tests on over 100 crystals, our DFT code's and VASP's mean charges of an element differed by 0.01 e in the median, and by about 0.3 e at most, in perchlorates, where our DFT code's match a calculation with all the electrons."}, "notes": ["A Bader charge is not an oxidation state: in a salt it's usually smaller, and in an alloy it also counts how the atoms share the space.", "Our own script averages the atoms' charges, and gives any maximum of the density on a bond between two like atoms of a non-metal or metalloid to those atoms.", "Electrons between the atoms, as in an electride, count as an atom's unless the density has a maximum there.", "The values leave out spin–orbit coupling.", "The remaining notes are on the crystal's structure and ground state.", "r²SCAN puts the magnetic metals Cr, Fe and Co too low in energy beside many of their compounds, so one that has been made can seem unstable, most of all where that element is among its competing phases.", "r²SCAN can give a metal moments that are too large, or that the real one lacks, and can choose the wrong order."], "structure": {"cell": {"a": 3.807, "c": 3.58}, "sites": [["Ta", "1a", 0, 0, 0], ["Co", "2e", 0, 0.5, 0.5], ["Pd", "1c", 0.5, 0.5, 0]], "relaxed_in": "r²SCAN", "starting_structure": "a calculated one from the Alexandria database"}, "values": {"mean_charges_e": {"Ta": 1.37, "Co": -0.27, "Pd": -0.82}, "mean_basin_volumes_Å3": {"Ta": 12.7, "Co": 11.8, "Pd": 15.7}}, "ground_state": {"method": "r²SCAN", "program": "our DFT code", "energy_above_hull_meV_per_atom": 87, "magnetic_order": "ferromagnetic"}, "run_times": {"this_property": ["Our DFT code, r²SCAN single point with Bader charges (4 atoms, 4,056 k-points, spin-polarised): 2.3 min on 4 vCPUs (Intel Xeon)."]}}